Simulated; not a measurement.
{"formula": "BaSrGa", "space_group": "I4mm", "property": "plasma frequency and Fermi velocity", "method": {"name": "r²SCAN+rVV10", "program": "The DFT code and BoltzTraP2 26.3.1", "known_error": "In our tests on 28 metals, its plasma frequencies missed the measured ones by 13% in the median and were mostly too high, most of all in the magnets Fe and FeSn, at 1.7 and 2.6 times the measured."}, "notes": ["BoltzTraP2 interpolated the bands from 161 irreducible k-points. The sums over the Fermi surface are at 300 K, without spin–orbit coupling. The plasma frequency is Drude's, unscreened. All electrons are taken to have one mean free path λ, which isn't calculated. Correlations that make electrons heavier are left out.", "These are the figures of the magnetic order that is given, and can change much with that order."], "caution": "The crystal's structure or ground state is in some doubt; see the notes after the results.", "structure": {"cell": {"a": 4.018, "c": 14.702}, "sites": [["Ba", "2a", 0, 0, 0], ["Sr", "2a", 0, 0, 0.2519], ["Ga", "2a", 0, 0, 0.6368]], "relaxed_in": "r²SCAN+rVV10", "starting_structure": "a calculated one from the Alexandria database"}, "values": {"plasma_frequency_eV": 3.29, "rms_fermi_velocity_1e5_m_per_s": 5.0, "resistivity_times_mean_free_path_1e-16_ohm_m2": 24.6, "lowest_plasma_frequency_eV": 2.44, "highest_plasma_frequency_eV": 3.64, "resistivity_times_mean_free_path_along_best_axis_1e-16_ohm_m2": 20.2, "resistivity_times_mean_free_path_along_worst_axis_1e-16_ohm_m2": 44.2, "spin_polarisation_of_current_percent": 3}, "ground_state": {"method": "r²SCAN+rVV10", "program": "dft", "energy_above_hull_meV_per_atom": 37, "magnetic_order": "ferromagnetic", "kind_of_order_is_decided_in_this_method": false}, "notes_on_the_results": {"notes": ["The plasma frequency is 3.64 eV in the ab plane and 2.44 along c, with a root mean square of 3.29.", "The resistivity times λ is 20.2 × 10⁻¹⁶ Ω m² in the ab plane and 44.2 along c, with a harmonic mean of 24.6.", "The mean plasma frequency is 2.37 eV for the majority spin and 2.28 eV for the minority spin, which add in squares. In these sums the two spins have 0.44 and 0.22 states per eV and atom, with root-mean-square velocities of 4.38 and 6.06 × 10⁵ m/s. With one relaxation time, the current's spin polarisation is 3%, in favour of the majority spin.", "The remaining notes are on the crystal's structure and ground state.", "The magnetic order is undecided, since no order with opposed spins was tried. DFT often gives a metal weak moments that the real one lacks, so this one's may not be real."]}, "run_times": {"this_property": ["r²SCAN+rVV10 single point with band energies, 3 runs (3 atoms, 1,728 k-points, spin-polarised): from 16 s (bands at 65 k-points) to 24 s (bands at 320 k-points) on 16 vCPUs (AMD EPYC), summing to 61 s.", "BoltzTraP2, band interpolation and Boltzmann transport, 2 runs (3 atoms, 6 bands): 5 s (65 irreducible k-points) and 6 s (161 irreducible k-points) on 4 vCPUs (AMD EPYC).", "Together these used 17 vCPU-minutes."]}}